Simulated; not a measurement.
{"formula": "HgMn4PaS8", "space_group": "R3m", "property": "orbital make-up of the electronic states", "method": {"name": "r²SCAN, with Löwdin's projections of the states", "program": "our DFT code", "known_error": "In our tests on 61 crystals, our DFT code and VASP agreed within 0.05 eV on a centre and 1 point on a share nine times in ten, but another choice of orbitals often changes a share by 10 to 60% of itself, and typically moves a centre by 0.1 eV, or by 0.3 for an early metal's d and 0.7 for a metal's p."}, "notes": ["Our DFT code projects the states on free atoms' orbitals, made orthogonal by Löwdin's method, and our own script averages over energy, so counts and shares are approximate.", "A shell's centre is the mean energy of the middle 80% of its filled states, over all its element's atoms, and its marks are the means around their 10% and 90% points. Its count includes its share of the bonds, so a formally empty shell has one too.", "Energies are from the Fermi level, and states are counted down to −12 eV, or −17 for Hg 5d, Pa 6d and S 3p. A shell may have gaps between its marks, so its centre is a mean and needn't be a level. Weight in a distant band can pull a mark far out, and the centre too.", "In reality the 5f states of Pa are much changed by spin–orbit coupling and by correlation, which are left out, so their figures are only a rough guide.", "Densities of states are of both spins, and are converged to about 5%, except beside narrow peaks and in dips. Those at the Fermi level are averaged over about 0.1 eV, so beside a steep edge they take in its tail.", "The rest of the states lies in shells that aren't named, such as most elements' outer s, or in no orbital, as between the atoms. Most metals' empty p shells aren't projected on, so their neighbours' counts and shares take in part of that weight.", "The d shell of Pa is wide enough to take in part of the neighbours' states, so its weight in the filled states and at the Fermi level can be too high.", "These states are calculated without spin–orbit coupling, which would split Hg 5d.", "The remaining notes are on the crystal's structure and ground state.", "Few compounds of Pa have been made, so a missing competing phase is likelier than usual.", "Without a U, r²SCAN can turn an insulating sulfide or selenide with moments into a metal, as r²SCAN did GaV₄S₈ in our tests, though most such metals had no gap in HSE06 either.", "r²SCAN can give a metal moments that are too large, or that the real one lacks, and can choose the wrong order."], "structure": {"cell": {"a": 7.447, "c": 18.749}, "sites": [["Hg", "3a", 0, 0, 0], ["Mn", "3a", 0, 0, 0.2747], ["Mn", "9b", 0.1635, 0.8365, 0.4739], ["Pa", "3a", 0, 0, 0.6415], ["S", "3a", 0, 0, 0.4039], ["S", "3a", 0, 0, 0.87], ["S", "9b", 0.1584, 0.8416, 0.7319], ["S", "9b", 0.1706, 0.8294, 0.2209]], "relaxed_in": "r²SCAN", "starting_structure": "a calculated one from the Alexandria database"}, "values": {"filled_shells": {"Hg 5d": {"electrons_per_atom": 9.9, "centre_eV": -7.15, "lower_mark_eV": -7.5, "upper_mark_eV": -5.4}, "Mn 3d": {"electrons_per_atom": 5.3, "centre_eV": -3.09, "lower_mark_eV": -4.5, "upper_mark_eV": -1.2}, "Pa 6d": {"electrons_per_atom": 2.7, "centre_eV": null, "lower_mark_eV": null, "upper_mark_eV": -2.2}, "Pa 5f": {"electrons_per_atom": 1.7, "centre_eV": -2.02, "lower_mark_eV": -3.8, "upper_mark_eV": -0.8}, "S 3p": {"electrons_per_atom": 4.8, "centre_eV": -3.17, "lower_mark_eV": -5.3, "upper_mark_eV": -1.2}}, "states_at_the_fermi_level_per_eV_per_atom": 0.3, "mean_states_per_eV_per_atom_in_ranges_from_the_fermi_level": {"−1.5 to 0 eV": 0.38, "−0.3 to 0 eV": 0.34, "0 to 0.3 eV": 0.24, "0 to 1.5 eV": 0.54}, "shares_at_the_fermi_level_percent": {"S 3p": 57, "Mn 3d": 31, "Pa 5f": 4, "Pa 6d": 3, "Hg 5d": 1, "the rest": 3}, "states_at_the_fermi_level_per_eV_per_atom_of_its_element": {"Hg 5d": 0.027, "Mn 3d": 0.33, "Pa 6d": 0.13, "Pa 5f": 0.18, "S 3p": 0.3}}, "ground_state": {"method": "r²SCAN", "program": "our DFT code", "energy_above_hull_meV_per_atom": 33, "magnetic_order": "ferrimagnetic"}, "notes_on_the_results": {"notes": ["Part of Pa 6d lies far down, among the s bands, which pull its lower mark down to −13.2 eV, and can pull its centre too, which comes out at −5.67 eV, so neither is given as a value.", "Within 1.5 eV of the Fermi level the density of states, per eV and atom and averaged over about 0.1 eV, is highest (1.82) at +1.30 eV. It stays above half of that from +1.02 to +1.48 eV. Within 1.5 eV of the Fermi level it is lowest (0.007) at +0.45 eV."]}, "run_times": {"this_property": ["Our DFT code, r²SCAN single point with density of states (14 atoms, 6×6×6 k-mesh, 11×11×11 k-mesh for the density of states, spin-polarised): 2.2 min on 16 vCPUs (Intel Xeon)."]}}